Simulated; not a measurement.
{"formula": "NaBa3Ir2O9", "space_group": "P6_3/mmc", "property": "band gap", "method": {"name": "HSE06, without phonons or spin–orbit coupling", "program": "dft", "known_error": "In our one test on a magnet of a 4d or 5d metal HSE06's gap was about 2 eV wider than the measured one, and in 44 magnetic insulators of 3d metals it missed by 0.7 eV on average."}, "notes": ["HSE06 with spin–orbit coupling isn't set up here for magnets.", "Spin–orbit coupling, which is left out, may change this gap.", "The remaining notes are on the crystal's structure and ground state.", "The ground state's two gaps alone don't show whether spin–orbit coupling has inverted the bands.", "The magnetic orders were compared without spin–orbit coupling, which is strong on Ir, and can change which is lowest.", "r²SCAN can choose the wrong magnetic order, or give one to a crystal that really has none."], "caution": "Some of these results are doubtful; see the notes after them.", "structure": {"cell": {"a": 5.9, "c": 14.39}, "sites": [["Na", "2a", 0, 0, 0], ["Ba", "2b", 0, 0, 0.25], ["Ba", "4f", "1/3", "2/3", 0.0888], ["Ir", "4f", "1/3", "2/3", 0.6594], ["O", "6h", 0.5111, 0.0222, 0.25], ["O", "12k", 0.1784, 0.3568, 0.5894]], "relaxed_in": "r²SCAN", "starting_structure": "a calculated one from the Materials Project"}, "values": {"band_gap_eV": 1.06, "gap_type": "indirect", "valence_top_at": "K", "conduction_bottom_at": "M", "least_direct_gap_eV": 1.15, "least_direct_gap_at": "M", "band_gap_with_spin_orbit_eV": null}, "ground_state": {"method": "r²SCAN", "program": "dft", "energy_above_hull_meV_per_atom": 0, "band_gap_eV": 0.33, "band_gap_with_spin_orbit_eV": 0.2, "magnetic_order": "antiferromagnetic"}, "notes_on_the_results": {"notes": ["HSE06 can hold up moments and open a false gap in a compound of a 4d or 5d metal that is really a metal, as many ruthenates and molybdates are.", "The remaining notes are on the crystal's structure and ground state.", "The crystal's relaxation began in space group C2/c with 30 atoms in the primitive cell, and ended within 0.03 Å of the higher symmetry of space group P6_3/mmc.", "Against the structure on which the magnetic orders were first compared, the lowest one's relaxation shifts atoms by up to 0.06 Å."]}, "run_times": {"this_property": ["HSE06 single point with band energies (30 atoms, 24 k-points, bands at 5 k-points, spin-polarised): 2.6 min on 16 vCPUs (AMD EPYC)."]}}